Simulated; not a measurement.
{"formula": "La3Ir2Si4", "space_group": "C2/m", "property": "orbital make-up of the electronic states", "method": {"name": "r²SCAN, with Löwdin's projections of the states", "program": "our DFT code", "known_error": "In our tests on 61 crystals, our DFT code and VASP agreed within 0.05 eV on a centre and 1 point on a share nine times in ten, but another choice of orbitals often changes a share by 10 to 60% of itself, and typically moves a centre by 0.1 eV, or by 0.3 for an early metal's d and 0.7 for a metal's p."}, "notes": ["Our DFT code projects the states on free atoms' orbitals, made orthogonal by Löwdin's method, and our own script averages over energy, so counts and shares are approximate.", "A shell's centre is the mean energy of the middle 80% of its filled states, over all its element's atoms, and its marks are the means around their 10% and 90% points. Its count includes its share of the bonds, so a formally empty shell has one too.", "Energies are from the Fermi level, and states are counted down to −12 eV, or −17 for La 5d and Si 3p. A shell may have gaps between its marks, so its centre is a mean and needn't be a level. Weight in a distant band can pull a mark far out, and the centre too.", "Densities of states are of both spins, and are converged to about 5%, except beside narrow peaks and in dips. Those at the Fermi level are averaged over about 0.1 eV, so beside a steep edge they take in its tail.", "The rest of the states lies in shells that aren't named, such as most elements' outer s, or in no orbital, as between the atoms. Most metals' empty p shells aren't projected on, so their neighbours' counts and shares take in part of that weight.", "The d shell of La is wide enough to take in part of the neighbours' states, so its weight in the filled states and at the Fermi level can be too high.", "The f shell of La is empty in the free atom, so its count is mixed in from other states, and its weight in the filled states and at the Fermi level depends much on the projection.", "These states are calculated without spin–orbit coupling, which would split Ir 5d."], "structure": {"cell": {"a": 11.668, "b": 4.05, "c": 8.469, "beta": 98.49}, "sites": [["La", "2a", 0, 0, 0], ["La", "4i", 0.333, 0, 0.3409], ["Ir", "4i", 0.3947, 0, 0.7269], ["Si", "4i", 0.0503, 0, 0.3835], ["Si", "4i", 0.2728, 0, 0.9297]], "relaxed_in": "r²SCAN", "starting_structure": "a calculated one from the Alexandria database"}, "values": {"filled_shells": {"La 5d": {"electrons_per_atom": 2.1, "centre_eV": -2.52, "lower_mark_eV": -7.4, "upper_mark_eV": -0.3}, "La 4f": {"electrons_per_atom": 0.2, "centre_eV": -1.81, "lower_mark_eV": -4.8, "upper_mark_eV": -0.3}, "Ir 5d": {"electrons_per_atom": 8.1, "centre_eV": -2.84, "lower_mark_eV": -4.6, "upper_mark_eV": -1.1}, "Si 3p": {"electrons_per_atom": 2.9, "centre_eV": -3.12, "lower_mark_eV": -6.7, "upper_mark_eV": -0.6}}, "states_at_the_fermi_level_per_eV_per_atom": 0.63, "mean_states_per_eV_per_atom_in_ranges_from_the_fermi_level": {"−1.5 to 0 eV": 0.64, "−0.3 to 0 eV": 0.56, "0 to 0.3 eV": 0.6, "0 to 1.5 eV": 0.51}, "shares_at_the_fermi_level_percent": {"La 5d": 41, "Si 3p": 27, "Ir 5d": 16, "La 4f": 4, "the rest": 12}, "states_at_the_fermi_level_per_eV_per_atom_of_its_element": {"La 5d": 0.77, "La 4f": 0.078, "Ir 5d": 0.46, "Si 3p": 0.38}}, "ground_state": {"method": "r²SCAN", "program": "our DFT code", "energy_above_hull_meV_per_atom": 51, "magnetic_order": "none"}, "notes_on_the_results": {"notes": ["Within 1.5 eV of the Fermi level the density of states, per eV and atom and averaged over about 0.1 eV, is highest (0.76) at −0.40 eV. Within 1.5 eV of the Fermi level it is lowest (0.33) at the upper end of that range."]}, "run_times": {"this_property": ["Our DFT code, r²SCAN single point with density of states (9 atoms, 405 k-points, 2,312-point k-mesh for the density of states): 42 s on 16 vCPUs (AMD EPYC)."]}}